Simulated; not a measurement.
{"material": "amorphous SiO₂/largely crystalline HfO₂ with an oxide layer of 75% Po and 25% La", "family": "dipole layers between amorphous silica and largely crystalline hafnia", "design": {"dopant": "La", "codopant": "Po", "share": 75}, "added_cations_1e14_per_cm2": {"La": 1.81, "Po": 5.44}, "method": "Learned potentials made this structure. NEP89 quenched the two films, and PET-MAD relaxed them, and then, with every mass set to 25 u, melted the middle of the stack at 5000 K, held it at 3200 K for 4.5 ps, cooled it to 1400 K in 9 ps and then to 100 K, and relaxed it. r²SCAN at 500 eV (PAW, Γ point, dipole correction) then relaxed it for up to 12 steps, towards 0.12 eV/Å. Atoms tagged 0 stayed where the potentials put them, and those tagged 2 moved as one body. The undoped stacks' and crystalline oxides' values were calculated beforehand in the DFT code, with the same PAW files. A threshold shift is the vacuum step of a blank, which is the same stack with a layer of HfO₂, less this stack's.", "check_against_measurements": "This method missed its check: for six elements, differences between mean shifts were 0.32 V off, where 0.25 was allowed and predicting no change gives 0.44. That supports a large change's direction, and not its size. The other quantities are unchecked. No measured shift was compared for Po.", "limits": "There is no silicon channel, gate metal or fixed charge, and the layer was put at the interface by hand. The potentials have no explicit long-range electrostatics. PET-MAD's energies favour large dipoles more than r²SCAN's do, so it probably exaggerates differences between layers. The slab's free faces can set its gap. The melt's height is fixed by an assumed volume for each oxide, which the added thickness mostly repeats.", "note": "This is one small glass. Its step scatters from glass to glass by 0.6 to 1.2 V, depending on the layer, so only the mean of many is a prediction. A state's shares are as the DFT code divides it among the atoms, and another division would give other shares.", "zero_of_the_shifts": "The blank only adds HfO₂ to HfO₂, which should shift nothing, yet its vacuum step lies 0.26 ± 0.05 V from that of the stack with no layer, for an unknown cause. So the zero of these shifts is unsure by about that much, and those from the blank were mostly more negative than the measured ones.", "threshold_shift_of_all_cells_V": {"mean": -0.697, "standard_error": 0.066, "cells": 127, "mean_from_the_stack_with_no_layer": -0.438}, "r2SCAN": {"vacuum_step_hafnia_less_silica_eV": -1.269, "slab_gap_eV": 3.269, "highest_filled_state_shares": {"O": 0.95, "Si": 0.02, "Hf": 0.01, "La": 0.01, "Po": 0.01}, "lowest_empty_state_shares": {"O": 0.46, "Si": 0.02, "Hf": 0.0, "La": 0.02, "Po": 0.5}, "threshold_shift_V": -1.117, "largest_force_left_eV_per_angstrom": 0.577, "dopants": {"La": {"effective_coordination_number": 4.22, "oxygen_bond_angstrom": 2.344, "share_of_its_oxygens_on_Si": 0.5, "share_of_its_oxygens_on_Hf": 0.3}, "Po": {"effective_coordination_number": 3.39, "oxygen_bond_angstrom": 2.063, "share_of_its_oxygens_on_Si": 0.37, "share_of_its_oxygens_on_Hf": 0.42}}, "Si_O_Si_bridges": 39, "oxygens_on_one_Si": 18, "O_O_bonds": 0}, "structure_from_the_learned_potentials": {"cell_angstrom": [10.5, 10.5, 30.0], "elements": "O Si Si Si O O O Si O O O Si Si O Si O Si Si Si O Si O O Si O O O Si Si O O O O O Si O O Si O O Si O O O O Si O O Si O O O O Si O Si O O O Si Si O O Si O O O O O O O O Hf O O Hf O O O O Hf O O Hf Hf O Hf O O O Hf O Hf O O O O O Hf O Hf O O O Hf O O Hf O O Hf Hf O O Hf O O O O Hf Hf O O O O Hf O Hf O O Hf O O O Hf O O O Hf O Hf O O Hf O La O O La Po Po Po O O O O Po O O O O O O O Po Po O", "tags": "11100011111001000110111001011001110001011000001100101011000001110010000121212211121221122211111221212111221211112122221122111122221211222222112111111111111111111111111", "positions_angstrom": [[5.672, 4.139, 11.765], [4.059, 3.984, 11.496], [6.414, 7.324, 9.345], [1.159, 3.825, 6.133], [6.919, 7.622, 6.149], [6.469, 1.469, 6.37], [10.209, 4.201, 10.112], [9.204, 3.579, 11.243], [7.485, 10.365, 15.171], [4.388, 8.76, 21.183], [3.848, 5.749, 15.063], [8.874, 3.632, 6.458], [10.361, 4.846, 8.634], [0.902, 5.516, 16.981], [3.841, 4.795, 5.937], [1.033, 4.197, 7.72], [7.846, 0.888, 7.048], [8.182, 0.936, 10.152], [5.869, 9.553, 11.36], [4.77, 3.497, 5.538], [6.774, 5.313, 11.818], [9.77, 0.57, 10.369], [10.45, 0.066, 19.238], [8.081, 8.376, 7.032], [1.217, 0.791, 8.37], [8.298, 4.738, 11.92], [1.856, 8.238, 7.551], [2.41, 10.25, 17.233], [3.241, 9.52, 10.309], [8.982, 2.022, 6.752], [10.392, 9.069, 9.002], [7.083, 8.967, 17.123], [5.662, 8.507, 10.133], [8.624, 1.624, 16.938], [2.26, 1.358, 7.267], [3.602, 4.779, 7.536], [3.718, 9.927, 8.76], [1.737, 2.533, 16.279], [2.317, 4.683, 5.344], [8.178, 2.494, 10.606], [5.579, 8.689, 20.045], [7.567, 8.204, 8.592], [1.594, 2.268, 6.118], [10.159, 4.002, 5.507], [4.715, 6.122, 5.615], [6.066, 3.047, 6.421], [3.979, 4.255, 9.894], [7.105, 0.119, 11.059], [0.318, 7.854, 8.026], [0.245, 6.421, 8.8], [2.97, 7.946, 10.588], [8.157, 9.908, 6.491], [2.211, 7.856, 13.393], [4.162, 3.597, 8.478], [10.066, 2.988, 12.497], [4.142, 4.147, 15.378], [7.372, 3.883, 5.897], [3.384, 2.216, 8.079], [7.768, 0.681, 8.633], [3.17, 9.232, 7.384], [5.41, 7.195, 6.625], [4.027, 3.197, 14.097], [6.814, 6.209, 10.444], [0.55, 10.448, 9.579], [5.585, 6.609, 8.14], [2.811, 0.039, 6.491], [6.555, 6.115, 13.212], [9.612, 7.793, 6.905], [8.996, 4.578, 7.781], [4.389, 8.449, 6.693], [5.712, 3.369, 7.993], [1.776, 10.241, 10.633], [4.349, 0.017, 24.227], [5.596, 4.003, 16.098], [5.821, 0.018, 22.842], [3.405, 0.096, 20.546], [3.056, 8.775, 24.599], [8.341, 7.017, 22.648], [10.271, 6.728, 19.595], [7.022, 8.668, 20.843], [0.72, 2.02, 19.373], [8.345, 3.518, 22.649], [2.202, 3.553, 19.098], [4.349, 3.518, 24.23], [6.933, 5.271, 23.133], [7.85, 6.767, 18.565], [0.719, 8.578, 19.409], [5.816, 7.019, 22.84], [0.25, 1.767, 24.65], [0.25, 8.769, 24.652], [6.182, 1.402, 19.056], [5.158, 10.103, 19.356], [8.338, 3.455, 20.42], [7.192, 3.184, 18.721], [2.01, 5.283, 21.011], [3.096, 0.019, 22.641], [5.497, 8.767, 24.655], [1.908, 9.025, 20.908], [9.601, 3.518, 24.23], [9.354, 7.631, 16.045], [1.683, 5.272, 23.128], [2.019, 1.703, 21.011], [7.772, 0.153, 18.95], [9.588, 8.742, 20.72], [1.686, 1.77, 23.126], [0.565, 7.021, 22.837], [2.237, 7.057, 19.04], [6.936, 1.768, 23.135], [4.525, 1.889, 20.248], [7.194, 1.725, 20.982], [1.037, 5.27, 18.911], [8.422, 7.033, 20.391], [5.821, 3.519, 22.843], [4.584, 5.112, 20.546], [1.685, 8.77, 23.125], [0.57, 0.02, 22.836], [0.248, 5.269, 24.652], [5.494, 5.269, 24.656], [8.121, 2.643, 14.532], [3.426, 3.577, 20.629], [9.599, 7.019, 24.229], [8.347, 0.012, 22.649], [2.974, 3.559, 16.426], [9.725, 1.908, 20.793], [10.062, 3.937, 19.472], [8.838, 0.117, 20.583], [3.094, 3.52, 22.645], [9.604, 0.016, 24.229], [8.307, 5.271, 24.603], [8.31, 1.77, 24.604], [5.47, 10.009, 16.008], [3.054, 5.274, 24.599], [5.858, 1.291, 17.093], [7.615, 5.259, 20.995], [6.934, 8.768, 23.133], [3.089, 7.028, 22.643], [0.568, 3.521, 22.837], [3.057, 1.771, 24.598], [4.346, 7.02, 24.228], [5.498, 1.768, 24.655], [3.569, 6.815, 20.54], [3.725, 9.446, 16.84], [8.307, 8.768, 24.606], [7.301, 3.108, 16.568], [0.614, 5.713, 13.621], [3.066, 1.277, 13.433], [2.469, 0.429, 18.736], [1.186, 9.14, 17.339], [1.273, 7.196, 15.674], [4.87, 7.242, 13.685], [8.87, 10.149, 16.865], [8.523, 0.799, 13.716], [6.189, 8.808, 12.717], [0.644, 2.423, 17.419], [5.623, 7.989, 15.337], [5.154, 7.364, 19.297], [1.78, 6.64, 11.898], [3.376, 5.371, 12.151], [10.058, 0.153, 14.775], [3.338, 2.594, 11.659], [4.34, 10.221, 11.327], [8.417, 4.731, 16.315], [4.743, 0.205, 14.381], [1.03, 2.833, 14.8], [9.977, 4.122, 14.355], [7.572, 6.844, 16.575], [2.27, 0.959, 16.104]]}, "structure_after_r2SCAN": {"cell_angstrom": [10.5, 10.5, 30.0], "elements": "O Si Si Si O O O Si O O O Si Si O Si O Si Si Si O Si O O Si O O O Si Si O O O O O Si O O Si O O Si O O O O Si O O Si O O O O Si O Si O O O Si Si O O Si O O O O O O O O Hf O O Hf O O O O Hf O O Hf Hf O Hf O O O Hf O Hf O O O O O Hf O Hf O O O Hf O O Hf O O Hf Hf O O Hf O O O O Hf Hf O O O O Hf O Hf O O Hf O O O Hf O O O Hf O Hf O O Hf O La O O La Po Po Po O O O O Po O O O O O O O Po Po O", "tags": "11100011111001000110111001011001110001011000001100101011000001110010000121212211121221122211111221212111221211112122221122111122221211222222112111111111111111111111111", "positions_angstrom": [[5.89, 4.192, 11.686], [4.27, 4.139, 11.53], [6.416, 7.346, 9.333], [1.159, 3.825, 6.133], [6.919, 7.622, 6.149], [6.469, 1.469, 6.37], [10.319, 4.147, 10.08], [9.324, 3.553, 11.229], [8.488, 10.464, 15.183], [5.592, 8.904, 21.305], [4.507, 5.895, 15.369], [8.874, 3.632, 6.458], [10.361, 4.846, 8.634], [1.893, 5.517, 17.224], [3.841, 4.795, 5.937], [1.033, 4.197, 7.72], [7.846, 0.888, 7.048], [8.207, 0.974, 10.136], [5.932, 9.579, 11.298], [4.77, 3.497, 5.538], [6.984, 5.368, 11.792], [9.781, 0.566, 10.366], [11.612, 0.185, 19.428], [8.081, 8.376, 7.032], [1.217, 0.791, 8.37], [8.496, 4.809, 11.815], [1.856, 8.238, 7.551], [3.494, 10.326, 17.377], [3.281, 9.577, 10.332], [8.982, 2.022, 6.752], [10.392, 9.069, 9.002], [8.16, 9.222, 17.242], [5.645, 8.552, 10.072], [9.684, 1.984, 16.827], [2.26, 1.358, 7.267], [3.602, 4.779, 7.536], [3.718, 9.927, 8.76], [2.785, 2.655, 16.553], [2.317, 4.683, 5.344], [8.224, 2.528, 10.582], [6.755, 8.846, 20.147], [7.567, 8.204, 8.592], [1.594, 2.268, 6.118], [10.159, 4.002, 5.507], [4.715, 6.122, 5.615], [6.066, 3.047, 6.421], [3.995, 4.187, 9.931], [7.128, 0.171, 11.044], [0.318, 7.854, 8.026], [0.245, 6.421, 8.8], [3.041, 8.001, 10.66], [8.157, 9.908, 6.491], [2.765, 7.933, 13.563], [4.162, 3.597, 8.478], [10.163, 2.872, 12.418], [5.055, 4.353, 15.664], [7.372, 3.883, 5.897], [3.384, 2.216, 8.079], [7.768, 0.681, 8.633], [3.17, 9.232, 7.384], [5.41, 7.195, 6.625], [5.04, 3.401, 14.378], [6.874, 6.305, 10.46], [0.561, 10.443, 9.58], [5.585, 6.609, 8.14], [2.811, 0.039, 6.491], [6.847, 6.142, 13.217], [9.612, 7.793, 6.905], [8.996, 4.578, 7.781], [4.389, 8.449, 6.693], [5.712, 3.369, 7.993], [1.796, 10.239, 10.619], [5.544, 0.155, 24.36], [6.541, 4.451, 16.342], [7.016, 0.156, 22.976], [4.592, 0.226, 20.682], [4.251, 8.913, 24.733], [9.536, 7.155, 22.781], [11.423, 6.857, 19.791], [8.205, 8.861, 20.935], [1.846, 2.138, 19.614], [9.54, 3.656, 22.782], [3.316, 3.656, 19.292], [5.544, 3.656, 24.363], [8.128, 5.409, 23.267], [9.026, 7.064, 18.694], [1.869, 8.715, 19.58], [7.011, 7.157, 22.973], [1.445, 1.906, 24.784], [1.444, 8.907, 24.786], [7.33, 1.577, 19.172], [6.344, 10.259, 19.455], [9.456, 3.591, 20.551], [8.29, 3.358, 18.815], [3.192, 5.431, 21.154], [4.291, 0.157, 22.775], [6.692, 8.905, 24.789], [3.104, 9.121, 21.048], [10.796, 3.656, 24.364], [10.364, 7.906, 16.17], [2.878, 5.41, 23.262], [3.203, 1.812, 21.163], [8.986, 0.427, 18.953], [10.75, 8.882, 20.884], [2.881, 1.908, 23.26], [1.76, 7.159, 22.971], [3.374, 7.177, 19.162], [8.131, 1.906, 23.269], [5.681, 2.031, 20.372], [8.321, 1.843, 21.079], [2.173, 5.385, 19.131], [9.589, 7.183, 20.547], [7.016, 3.657, 22.976], [5.739, 5.273, 20.643], [2.88, 8.908, 23.259], [1.765, 0.158, 22.97], [1.442, 5.408, 24.786], [6.689, 5.407, 24.789], [8.413, 2.787, 14.592], [4.606, 3.725, 20.767], [10.794, 7.157, 24.363], [9.542, 0.15, 22.783], [4.094, 3.576, 16.787], [10.83, 2.015, 20.972], [11.199, 4.066, 19.7], [9.953, 0.229, 20.673], [4.289, 3.658, 22.779], [10.799, 0.154, 24.362], [9.502, 5.409, 24.737], [9.505, 1.908, 24.738], [6.534, 10.201, 16.067], [4.249, 5.412, 24.732], [6.958, 1.514, 17.163], [8.76, 5.4, 21.116], [8.129, 8.907, 23.266], [4.284, 7.166, 22.777], [1.763, 3.659, 22.971], [4.252, 1.909, 24.732], [5.541, 7.158, 24.361], [6.692, 1.906, 24.789], [4.723, 6.978, 20.655], [4.821, 9.582, 16.898], [9.502, 8.906, 24.739], [8.134, 3.291, 16.606], [1.135, 5.72, 14.015], [3.989, 1.542, 13.754], [3.631, 0.473, 18.882], [2.271, 9.232, 17.474], [2.178, 7.168, 15.885], [5.493, 7.419, 13.973], [9.946, 10.54, 16.716], [9.061, 1.169, 13.592], [6.331, 8.784, 12.6], [1.678, 2.453, 17.664], [6.718, 8.144, 15.353], [6.319, 7.529, 19.388], [2.137, 6.786, 12.118], [3.778, 5.607, 12.154], [10.798, 0.897, 14.497], [3.527, 2.86, 12.034], [4.413, 10.28, 11.331], [9.554, 4.77, 16.151], [5.816, 0.356, 14.428], [2.148, 3.121, 15.119], [10.8, 4.003, 14.676], [8.582, 7.232, 16.756], [3.27, 1.058, 16.275]]}, "run_times": ["melt and quench of 2 cells with the learned potential PET-MAD, 64 runs (167 atoms): 2,121 to 5,614 s each on 4 vCPUs (AMD EPYC, Intel Xeon).", "r²SCAN relaxation, 128 runs (167 atoms): 525 to 2,650 s each on 16 vCPUs (AMD EPYC, Intel Xeon).", "HSE06 single point, 4 runs (167 atoms): 605 to 1,013 s each on 16 vCPUs (AMD EPYC)."]}